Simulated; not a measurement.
{"formula": "BaLaNi2", "space_group": "Amm2", "property": "relaxed structure and formation energy", "method": {"name": "r²SCAN", "program": "dft", "known_error": "On alloys and other crystals with few anions or none in our tests, it missed measured formation enthalpies by 0.05 eV per atom and volumes by 1.5% on average. Its competing phases and elements may have used any of our builds. Put on one zero, their energies agreed within 0.13 meV per atom in nine of ten, but about one magnetic run in fifty ended in another state."}, "notes": ["The hull is built from a list of measured and predicted phases of these elements, in the same method. Most of those were relaxed by a learned potential and then loosely by DFT, which in a few left the potential's cell as it was.", "In our tests the cohesive energies of 22 transition metals missed by 0.4 eV per atom on average, and a compound carries its elements' errors in proportion.", "The states at the Fermi level are averaged over about 0.1 eV.", "A label such as Ni1 counts that element's sites, in the structure's order.", "Our list of phases has no other structure of this formula, so none was compared."], "caution": "Some of these results are doubtful; see the notes after them.", "structure": {"cell": {"a": 4.121, "b": 4.078, "c": 13.069}, "sites": [["Ba", "2a", 0, 0, 0], ["La", "2b", 0.5, 0, 0.2592], ["Ni", "2a", 0, 0, 0.7068], ["Ni", "2b", 0.5, 0, 0.6167]], "relaxed_in": "r²SCAN", "before_relaxation": {"source": "a guess, made by putting other elements into a structure that a learned potential had relaxed, and scaling its cell", "space_group": "Amm2", "cell": {"a": 4.323, "b": 4.17, "c": 11.065}, "sites": [["Ba", "2a", 0, 0, 0], ["La", "2b", 0.5, 0, 0.2797], ["Ni", "2a", 0, 0, 0.7054], ["Ni", "2b", 0.5, 0, 0.5824]]}}, "values": {"formation_energy_eV_per_atom": -0.054, "energy_above_hull_meV_per_atom": 153, "cohesive_energy_eV_per_atom": 3.87, "band_gap_eV": 0.0, "states_at_fermi_level_per_eV_per_atom": 1.01, "unenhanced_sommerfeld_coefficient_mJ_per_K2_per_mol_of_atoms": 2.37, "density_g_per_cm3": 5.95, "volume_Å3_per_atom": 27.45, "magnetic_order": "none", "dimensions_of_bonding": 3, "is_polar": true, "nearest_neighbours_Å": {"Ni–Ni": 2.37, "La–Ni": 2.76, "Ba–Ni": 3.28}, "neighbours": {"Ba": "7 Ni (4 at 3.28, 2 at 3.39 and 1 at 3.83 Å), 2 La at 3.97 Å and 4 Ba (2 at 4.08 and 2 at 4.12 Å)", "La": "6 Ni (2 at 2.76 and 4 at 2.98 Å)", "Ni1": "2 Ni at 2.37 Å (121° apart), 4 La at 2.98 Å and 3 Ba (2 at 3.39 and 1 at 3.83 Å)", "Ni2": "2 Ni at 2.37 Å (121° apart), 2 La at 2.76 Å and 4 Ba at 3.28 Å"}, "lowest_mixture_of_other_formulas": [{"formula": "La7Ni16", "space_group": "I-42m", "share_of_atoms": 0.639, "formation_energy_eV_per_atom": -0.278, "structure_is_from": "the Materials Project"}, {"formula": "Ba", "share_of_atoms": 0.25}, {"formula": "LaNi", "space_group": "Cmcm", "share_of_atoms": 0.111, "formation_energy_eV_per_atom": -0.264, "structure_is_from": "the Materials Project"}], "energy_above_that_mixture_meV_per_atom": 153}, "notes_on_the_results": {"notes": ["DFT reaches this structure both by itself and after a learned potential has taken the relaxation's first steps. No distortion of lower symmetry was looked for, except any that an order of spins or orbitals brings, so the crystal may be unstable against one.", "The crystal's relaxation moved far from the starting structure.", "The formation energy is relative to bcc Ba, double hcp La and ferromagnetic fcc Ni.", "No lower state came from starting with parallel or opposed spins."]}, "run_times": {"relaxation_and_ground_state": ["The learned potential PET-OMat, first guess at the structure, which DFT may not use (4 atoms): 7 s on 4 vCPUs (AMD EPYC).", "r²SCAN single point, 15 runs: from 10 s (4 atoms, 288 k-points, light settings) to 39 s (8 atoms, 144 k-points, spin-polarised, light settings) on 4 vCPUs (AMD EPYC), summing to 5.8 min.", "r²SCAN single point (8 atoms, 144 k-points, spin-polarised, light settings): 13 s on 16 vCPUs (AMD EPYC).", "r²SCAN relaxation, 3 runs (4 atoms): from 9 s (160 k-points, 2 steps) to 26 s (324 k-points, 5 steps) on 4 vCPUs (AMD EPYC), summing to 58 s.", "r²SCAN relaxation (4 atoms, 1,944 k-points, 3 steps): 22 s on 16 vCPUs (AMD EPYC).", "r²SCAN single point with band energies (4 atoms, 400 k-points, bands at 316 k-points): 24 s on 4 vCPUs (AMD EPYC).", "Together these used 38 vCPU-minutes."]}}